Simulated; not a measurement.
{"formula": "BaZnGa", "space_group": "Imm2", "property": "optical response and colour of a metal", "method": {"name": "r²SCAN", "program": "dft", "known_error": "In our tests on 21 metals, its reflectance near 633 nm missed the measured one by 4 percentage points in the median, but by 19 to 28 in copper, TiN and AuAl₂, and in an earlier test by 38 in VN."}, "notes": ["The spectrum is that of independent particles, without local fields or spin–orbit coupling. The free electrons' damping isn't calculated, but taken as 0.1 eV. The transitions between bands are smeared by 0.1 eV, and their lifetimes, which would smooth peaks and dips, are left out.", "A reflectance is a flat surface's at normal incidence, and the colour is that of its mirror reflection in daylight. They and ε are means over polarisations. The film is free-standing and has that mean ε, and the sunlight is AM1.5G. The sphere is far smaller than the wavelength, and a value for a range is a mean over photon energy.", "The lowest plasmon is taken as the first energy at which ε₁ rises through zero with an ε₂ under 2, or under 5 if that zero is sharp. The strongest peak of energy loss can lie far higher. Over 8 eV ε₁ often grazes zero, so the plasmon can be many eV wide, and another zero could have counted. Its energy hasn't been tested against measurement."], "structure": {"cell": {"a": 4.808, "b": 8.16, "c": 8.046}, "sites": [["Ba", "2a", 0, 0, 0], ["Ba", "2b", 0, 0.5, 0.0919], ["Zn", "4d", 0, 0.2001, 0.3842], ["Ga", "4d", 0, 0.3242, 0.7181]], "relaxed_in": "r²SCAN", "starting_structure": "a calculated one from the Alexandria database"}, "values": {"unscreened_plasma_energy_of_free_electrons_eV": 2.57, "least_unscreened_plasma_energy_over_polarisations_eV": 2.27, "polarisation_of_plasmon_and_onset": "along a", "lowest_plasmon_eV": 10.68, "interband_onset_eV": null, "reflectance_percent": {"450 nm": 53, "550 nm": 56, "633 nm": 55, "650 nm": 55}, "permittivity_at_633_nm": {"ε1": 2.1, "ε2": 22}, "interband_ε2": {"0.5 eV": 35, "0.75 eV": 47, "1 eV": 36, "1.25 eV": 20, "1.5 eV": 23, "2 eV": 22, "3 eV": 15, "5 eV": 3.6}, "colour_CIELAB": {"L*": 79, "a*": -1, "b*": 2, "C*": 2}, "sunlight_absorbed_by_an_opaque_piece_percent": 44, "daylight_through_a_10_nm_film_percent": 21, "width_of_hyperbolic_range_eV": 0.0, "absorption_of_a_small_sphere_in_water_um2_per_um3": {"400 to 700 nm": 14, "700 to 1350 nm": 5.0}, "mean_interband_ε2_from_800_to_2500_nm": 32}, "ground_state": {"method": "r²SCAN", "program": "dft", "energy_above_hull_meV_per_atom": 42, "magnetic_order": "none"}, "notes_on_the_results": {"notes": ["The free electrons' plasma energy is 2.57 eV (2.8 along a, 2.3 along b and 2.6 along c). The plasmon is given for light polarised along a, where the crystal conducts best. That polarisation's ε₁ first rises through zero at 0.33 eV, but with an ε₂ of 46 that is too damped to count as a plasmon. The lowest zero that is sharp, or has little loss, is the plasmon at 10.68 eV.", "Up to 8 eV, the mean ε₂ of the transitions between bands has a local peak of 48 at 0.8 eV. For light polarised along a, the ε₂ of the transitions between bands is already over 1 at 0.3 eV, the lowest energy that is looked at, so no onset is given. A clear window, in which it stays under 1 just above the plasmon, is looked for only where the plasmon lies under 5 eV.", "At 633 nm, by axis, ε is −4.8 + 19i along a, 5.5 + 22i along b and 5.6 + 26i along c. Depending on the polarisation, it reflects 58% along a, 52% along b and 55% along c, a contrast of 7 points by the unrounded values.", "The absorption of a small sphere of it in water has no strong, clear peak between 0.5 and 5 eV, but rises to 147 μm² per μm³ by 5 eV. The sphere's plasmon needs ε₁ near −3.5 and a small ε₂.", "From 1.42 eV to 2.74 eV, ε₁ is negative for one polarisation and positive for another, and that is the widest of several such stretches. But to count as hyperbolic it has to be larger in size than ε₂ in both, and no such range is 0.05 eV wide. Within that stretch it comes nearest at 1.96 eV, where ε is −4.8 + 19i along a, 5.4 + 22i along b and 5.6 + 26i along c."]}, "run_times": {"this_property": ["r²SCAN single point with independent-particle optics (6 atoms, 384 k-points, 96-point k-mesh for the optics, 90 bands, k·p interpolation between the k-points): 68 s on 4 vCPUs (AMD EPYC)."]}}